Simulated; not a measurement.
{"formula": "MgFeRh2", "space_group": "P4/mmm", "property": "optical response and colour of a metal", "method": {"name": "r²SCAN", "program": "dft", "known_error": "In our tests on 21 metals, its reflectance near 633 nm missed the measured one by 4 percentage points in the median, but by 19 to 28 in copper, TiN and AuAl₂, and in an earlier test by 38 in VN."}, "notes": ["The spectrum is that of independent particles, without local fields or spin–orbit coupling. The free electrons' damping isn't calculated, but taken as 0.1 eV. The transitions between bands are smeared by 0.1 eV, and their lifetimes, which would smooth peaks and dips, are left out.", "A reflectance is a flat surface's at normal incidence, and the colour is that of its mirror reflection in daylight. They and ε are means over polarisations. The film is free-standing and has that mean ε, and the sunlight is AM1.5G. The sphere is far smaller than the wavelength, and a value for a range is a mean over photon energy.", "These are the figures of the magnetic order that is given, and can change much with that order. The plasma energy and colour can be far off if the moments are false.", "The lowest plasmon is taken as the first energy at which ε₁ rises through zero with an ε₂ under 2, or under 5 if that zero is sharp. The strongest peak of energy loss can lie far higher. Over 8 eV ε₁ often grazes zero, so the plasmon can be many eV wide, and another zero could have counted. Its energy hasn't been tested against measurement.", "The remaining notes are on the crystal's structure and ground state.", "r²SCAN puts the magnetic metals Cr, Fe and Co too low in energy beside many of their compounds, so one that has been made can seem unstable, most of all where that element is among its competing phases.", "r²SCAN can give a metal moments that are too large, or that the real one lacks, and can choose the wrong order."], "values": {"unscreened_plasma_energy_of_free_electrons_eV": 5.04, "least_unscreened_plasma_energy_over_polarisations_eV": 4.71, "polarisation_of_plasmon_and_onset": "along c", "lowest_plasmon_eV": 15.3, "interband_onset_eV": null, "reflectance_percent": {"450 nm": 59, "550 nm": 63, "633 nm": 61, "650 nm": 60}, "permittivity_at_633_nm": {"ε1": 1.1, "ε2": 33}, "interband_ε2": {"0.5 eV": 10, "0.75 eV": 12, "1 eV": 15, "1.25 eV": 25, "1.5 eV": 30, "2 eV": 32, "3 eV": 15, "5 eV": 5.5}, "colour_CIELAB": {"L*": 83, "a*": -2, "b*": 3, "C*": 3}, "sunlight_absorbed_by_an_opaque_piece_percent": 41, "daylight_through_a_10_nm_film_percent": 15, "width_of_hyperbolic_range_eV": 0.0, "absorption_of_a_small_sphere_in_water_um2_per_um3": {"400 to 700 nm": 12, "700 to 1350 nm": 4.1}, "mean_interband_ε2_from_800_to_2500_nm": 18}, "structure": {"cell": {"a": 4.288, "c": 3.02}, "sites": [["Mg", "1a", 0, 0, 0], ["Fe", "1c", 0.5, 0.5, 0], ["Rh", "2e", 0, 0.5, 0.5]], "relaxed_in": "r²SCAN", "starting_structure": "a calculated one from the Open Quantum Materials Database"}, "ground_state": {"method": "r²SCAN", "program": "dft", "energy_above_hull_meV_per_atom": 33, "magnetic_order": "ferromagnetic"}, "notes_on_the_results": {"notes": ["The free electrons' plasma energy is 5.04 eV (4.7 across c and 5.6 along c). The plasmon is given for light polarised along c, where the crystal conducts best. That polarisation's ε₁ first rises through zero at 1.08 eV, but with an ε₂ of 19 that is too damped to count as a plasmon. The lowest zero that is sharp, or has little loss, is the plasmon at 15.30 eV.", "Up to 8 eV, the mean ε₂ of the transitions between bands has a local peak of 35 at 1.8 eV. For light polarised along c, the ε₂ of the transitions between bands is already over 1 at 0.3 eV, the lowest energy that is looked at, so no onset is given. A clear window, in which it stays under 1 just above the plasmon, is looked for only where the plasmon lies under 5 eV.", "At 633 nm, by axis, ε is −1.5 + 36i across c and 6.4 + 28i along c. Depending on the polarisation, it reflects 63% across c and 56% along c, a contrast of 7 points.", "The absorption of a small sphere of it in water has no strong, clear peak between 0.5 and 5 eV, but rises to 98 μm² per μm³ by 5 eV. The sphere's plasmon needs ε₁ near −3.5 and a small ε₂.", "From 0.83 eV to 1.08 eV, ε₁ is negative for one polarisation and positive for another, and that is the widest of several such stretches. But to count as hyperbolic it has to be larger in size than ε₂ in both, and no such range is 0.05 eV wide. Within that stretch it comes nearest at 0.94 eV, where ε is 7.8 + 17i across c and −10 + 21i along c.", "The remaining notes are on the crystal's structure and ground state.", "The crystal lies 33 meV per atom above another structure of this formula, one from OQMD in space group P4/mmm too but with its atoms arranged differently."]}, "run_times": {"this_property": ["r²SCAN single point with independent-particle optics (4 atoms, 3,630 k-points, 1,815-point k-mesh for the optics, 66 bands, k·p interpolation between the k-points, spin-polarised): 1.8 min on 4 vCPUs (AMD EPYC)."]}}